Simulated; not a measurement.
{"formula": "Ga2SeS2", "space_group": "Cc", "property": "spontaneous polarisation and its reversal", "method": {"name": "r²SCAN, by the Berry phase along a path from a relaxed non-polar structure, at 0 K", "program": "The DFT code, with our own scripts for that structure, the path, the branch and the barrier", "known_error": "In our tests on 22 ferroelectric phases, the polarisation at 0 K was typically 28% from the one measured at finite temperature and usually too high, by half or more in all five with barriers under 5 meV per atom. At worst it was 6.6 times the measured one in SrBi₂Ta₂O₉ and 3.5 times in Sn₂P₂S₆, or 1.9 and 2.3 times other published values, which we took up only after seeing those misses. No measurement tests the barrier or the field."}, "notes": ["The polarisation is the change from the reference, a non-polar structure halfway to the reversed crystal, on the one branch that the Berry phase follows over 7 points of a path from there to the crystal, which are interpolated and not relaxed. It is the charge that this route carries, and one that moves other atoms, or turns whole molecules, can give another size or the opposite sign.", "The components add as vectors along the cell's oblique axes, and so aren't projections.", "The reference was relaxed with its symmetry held, and is given with its own axes, origin and order of sites.", "The shifts of the crystal's sites run from the reference to the crystal, and are measured from the mean of the S atoms.", "The ideal field comes from the path's steepest slope of the energy against the polarisation, with the whole crystal turning over at once. Real crystals switch at far lower fields, by moving the walls between domains, if they don't break down first.", "References were sought only in the crystal's primitive cell. An antipolar order that needs a larger cell wasn't tried, and could lie far lower, even below the crystal.", "The remaining notes are on the crystal's structure and ground state.", "The gap in r²SCAN is typically 20 to 30% too narrow, by our tests."], "caution": "Some of these results are doubtful; see the notes after them.", "values": {"spontaneous_polarisation_μC_per_cm2": 60.9, "switching_barrier_upper_bound_meV_per_atom": 113, "polar_well_depth_upper_bound_meV_per_atom": 26.3, "ideal_switching_field_upper_bound_MV_per_cm": 47.5, "its_components_along_the_axes_μC_per_cm2": {"a": -31.0, "c": -70.5}, "quanta_between_branches_μC_per_cm2": {"a": 80.0, "c": 50.1}, "shifts_along_the_polarisation_Å": {"Ga1": 1.24, "Ga2": 0.28, "Se": 0.04, "S1": 0.32, "S2": -0.32}, "reference_band_gap_eV": 2.13, "reference_energy_above_the_crystal_meV_per_atom": 26.3, "reference_structure": {"space_group": "C2/c", "cell": {"a": 11.291, "b": 6.537, "c": 7.105, "beta": 117.65}, "sites": [["Ga", "8f", 0.1889, 0.0655, 0.3334], ["Se", "4e", 0, 0.8618, 0.25], ["S", "8f", 0.1757, 0.4187, 0.2946]]}}, "structure": {"cell": {"a": 11.507, "b": 6.464, "c": 7.209, "beta": 120.71}, "sites": [["Ga", "4a", 0, 0.0683, 0], ["Ga", "4a", 0.1542, 0.4038, 0.4856], ["Se", "4a", 0.3587, 0.3903, 0.1086], ["S", "4a", 0.0302, 0.4137, 0.1095], ["S", "4a", 0.1968, 0.0879, 0.6202]], "relaxed_in": "r²SCAN", "starting_structure": "a calculated one from the Open Quantum Materials Database"}, "ground_state": {"method": "r²SCAN", "program": "dft", "energy_above_hull_meV_per_atom": 10, "magnetic_order": "none"}, "notes_on_the_results": {"notes": ["The path has a hump, 46% of the way from the crystal to the reference. It may be far smaller or absent on a better path, and another route could be easier. Without the hump, the barrier would be the reference's own height.", "The path has a gap at every point that was calculated.", "The search went on to far references, which take a large shear, or a shift of over 1.2 Å for some atom or 0.56 Å as a root mean square. Their paths' values are printed only for comparison, since a real crystal may well not switch by so long a route.", "A far one, in space group C2/c, lies 244 meV per atom above the crystal. Its unrelaxed path's barrier is 603 meV per atom, and it carries 60.9 μC/cm².", "A far one, in space group Imma, lies 667 meV per atom above the crystal. It gives no polarisation, since it has no gap, or one under 0.15 eV, in r²SCAN (whose gaps are usually too narrow).", "The remaining notes are on the crystal's structure and ground state.", "The crystal lies 10 meV per atom above another structure of this formula, one built by analogy with a form of Ga₂TeS₂, in space group I4_1md."]}, "run_times": {"this_property": ["r²SCAN relaxation, 2 runs (10 atoms, 48 k-points): 24 s (11 steps) and 32 s (15 steps) on 4 vCPUs (AMD EPYC).", "r²SCAN relaxation, 4 runs (10 atoms): from 7 s (72 k-points, 4 steps) to 21 s (150 k-points, 5 steps) on 16 vCPUs (AMD EPYC), summing to 61 s.", "r²SCAN single point, 2 runs (10 atoms): 17 s (180 k-points) and 19 s (144 k-points) on 4 vCPUs (AMD EPYC).", "r²SCAN single point with band energies, 2 runs (10 atoms): 9 s (48 k-points, bands at 102 k-points) and 11 s (96 k-points, bands at 140 k-points) on 16 vCPUs (AMD EPYC).", "r²SCAN single point with band energies, 4 runs (10 atoms): from 11 s (48 k-points, bands at 17 k-points) to 17 s (48 k-points, bands at 57 k-points) on 4 vCPUs (AMD EPYC), summing to 60 s.", "r²SCAN single point with Berry-phase polarisation, 7 runs (10 atoms, 5×5×5 k-mesh): 14 to 20 s each on 4 vCPUs (AMD EPYC), summing to 1.9 min.", "r²SCAN single point with Berry-phase polarisation, 10 runs (10 atoms, 294 k-points): 8 to 17 s each on 16 vCPUs (AMD EPYC), summing to 2.2 min.", "The learned potential PET-OMat, screening of polarisation-switching paths (10 atoms, 2 paths): 13 s on 4 vCPUs (AMD EPYC).", "Together these used 75 vCPU-minutes."]}}